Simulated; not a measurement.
{"formula": "Na2SiH6", "space_group": "Fm-3m", "property": "effective masses", "method": {"name": "r²SCAN without spin–orbit coupling or phonons, as the bare bands' conductivity masses, averaged over each edge's carriers at 300 K", "program": "The DFT code and BoltzTraP2 26.3.1", "known_error": "In our tests against HSE06 with spin–orbit coupling, r²SCAN's mean masses were 8% off for the electrons of 12 semiconductors and 13% off for the holes of nine, which were mostly too light."}, "notes": ["The distance to the next band is the least at one k-point, among the states within 0.1 eV of the edge.", "The remaining notes are on the crystal's structure and ground state.", "The gap in r²SCAN is typically 20 to 30% too narrow, by our tests."], "structure": {"cell": {"a": 7.059}, "sites": [["Na", "8c", 0.25, 0.25, 0.25], ["Si", "4a", 0, 0, 0], ["H", "24e", 0.2266, 0, 0]], "relaxed_in": "r²SCAN", "starting_structure": "a calculated one, made by putting other elements into a structure from the Materials Project or the Crystallography Open Database and relaxing it with the learned potential PET-OMat"}, "values": {"electron_mass_mₑ": 0.4, "electron_density_of_states_mass_mₑ": 0.4, "effective_density_of_conduction_states_at_300_K_per_cm3": 6.3e+18, "conduction_bottom_at": "Γ", "distance_to_the_next_conduction_band_eV": 2.94, "hole_mass_mₑ": 0.9, "hole_density_of_states_mass_mₑ": 2.2, "effective_density_of_valence_states_at_300_K_per_cm3": 8e+19, "valence_top_at": "X", "distance_to_the_next_valence_band_eV": 2.03}, "ground_state": {"method": "r²SCAN", "program": "dft", "energy_above_hull_meV_per_atom": 0, "magnetic_order": "none"}, "run_times": {"this_property": ["r²SCAN single point with band energies, 4 runs (9 atoms, 5×5×5 k-mesh): from 3 s (bands at 7 k-points) to 7 s (bands at 103 k-points) on 4 vCPUs (Intel Xeon), summing to 19 s.", "r²SCAN single point with band energies, 2 runs (9 atoms, 5×5×5 k-mesh, bands at 320 k-points): 4 s each on 16 vCPUs (AMD EPYC).", "BoltzTraP2, band interpolation and Boltzmann transport (9 atoms, 3 bands, 221 irreducible k-points): 21 s on 4 vCPUs (AMD EPYC).", "Together these used 4.8 vCPU-minutes."]}}